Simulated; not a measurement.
{"formula": "NaSeO2", "space_group": "P2/c", "property": "relaxed structure and formation energy", "method": {"name": "r²SCAN+rVV10", "program": "dft", "known_error": "On layered crystals in our tests, it missed measured formation enthalpies by 0.08 eV per atom and volumes by 1.9% on average. Its competing phases and elements may have used any of our builds. Put on one zero, their energies agreed within 0.13 meV per atom in nine of ten, but about one magnetic run in fifty ended in another state."}, "notes": ["A learned potential took the relaxation's first steps, and DFT finished it. No distortion of lower symmetry was looked for, except any that an order of spins or orbitals brings, so the crystal may be unstable against one.", "The hull is built from a list of measured and predicted phases of these elements, in the same method. Most of those were relaxed by a learned potential and then loosely by DFT, which in a few left the potential's cell as it was.", "A label such as O1 counts that element's sites, in the structure's order.", "The formation energy is relative to bcc Na, trigonal Se and O₂ molecules.", "Our list of phases has no other structure of this formula, so none was compared.", "The gap in r²SCAN+rVV10 is typically 20 to 30% too narrow, by our tests."], "values": {"formation_energy_eV_per_atom": -1.313, "energy_above_hull_meV_per_atom": 43, "cohesive_energy_eV_per_atom": 3.7, "band_gap_eV": 2.05, "gap_is_direct": true, "least_direct_gap_eV": 2.05, "density_g_per_cm3": 3.65, "volume_Å3_per_atom": 15.24, "magnetic_order": "none", "dimensions_of_bonding": 2, "is_polar": false, "nearest_neighbours_Å": {"Se–O": 1.68, "Na–O": 2.32}, "neighbours": {"Na": "6 O (5 at 2.32 to 2.37 and 1 at 2.78 Å) [distorted NaO₆ trigonal prism]", "Se": "2 O at 1.68 Å (104° apart) and 1 Se at 2.65 Å", "O1": "1 Se at 1.68 Å and 3 Na (1 at 2.32, 1 at 2.34 and 1 at 2.36 Å)", "O2": "1 Se at 1.68 Å and 3 Na (1 at 2.34, 1 at 2.37 and 1 at 2.78 Å)"}, "shortest_distances_of_other_pairs_Å": {"Na–Na": 3.2}, "lowest_mixture_of_other_formulas": [{"formula": "Na2Se2O5", "space_group": "C2/c", "share_of_atoms": 0.562, "formation_energy_eV_per_atom": -1.337, "structure_is_by_analogy": true}, {"formula": "Na2SeO3", "space_group": "P2_1/c", "share_of_atoms": 0.375, "formation_energy_eV_per_atom": -1.611, "structure_is_from": "the Materials Project"}, {"formula": "Se", "share_of_atoms": 0.062}], "energy_above_that_mixture_meV_per_atom": 43}, "structure": {"cell": {"a": 6.47, "b": 6.564, "c": 6.695, "beta": 120.98}, "sites": [["Na", "4g", 0.2444, 0.1198, 0.0124], ["Se", "4g", 0.2875, 0.3701, 0.5537], ["O", "4g", 0.1643, 0.1902, 0.6391], ["O", "4g", 0.3765, 0.2429, 0.3928]], "relaxed_in": "r²SCAN+rVV10", "before_relaxation": {"source": "a calculated one from the Alexandria database", "space_group": "P2/c", "cell": {"a": 6.622, "b": 7.039, "c": 6.831, "beta": 119.47}, "sites": [["Na", "4g", 0.2416, 0.1239, 0.0155], ["Se", "4g", 0.2924, 0.3519, 0.5578], ["O", "4g", 0.1675, 0.1789, 0.639], ["O", "4g", 0.3831, 0.24, 0.3937]]}}, "notes_on_the_results": {"notes": ["Through its 6 O, Na shares edges with 6 Na. That count leaves out Se.", "The strongest bonds, judged by their lengths, form layers, and the shortest contact between those is Se–O at 3.24 Å. The longer bonds between the layers, of which the shortest is Na–Se at 3.36 Å, would make it count as three-dimensional if all were about 0.1 Å shorter, so calling it layered says little about how firmly the layers hold.", "No moments survive from a start with parallel spins.", "The band gap is direct, at the zone-boundary point k = (0.5, 0.5, 0). Here k is in the reciprocal axes of the conventional cell."]}, "run_times": {"relaxation_and_ground_state": ["The learned potential PET-MAD, first guess at the structure, which DFT may not use (16 atoms): 14 s on 4 vCPUs (Intel Xeon).", "r²SCAN+rVV10 single point (16 atoms, 32 k-points, spin-polarised): 33 s on 4 vCPUs (Intel Xeon).", "r²SCAN+rVV10 relaxation, 2 runs (16 atoms): 18 s (32 k-points, 10 steps) and 20 s (180 k-points, 2 steps) on 16 vCPUs (Intel Xeon).", "r²SCAN+rVV10 single point with band energies (16 atoms, 36 k-points, bands at 111 k-points): 18 s on 16 vCPUs (Intel Xeon).", "r²SCAN+rVV10 single point with band energies (16 atoms, 36 k-points, bands at 16 k-points): 12 s on 4 vCPUs (Intel Xeon).", "Together these used 19 vCPU-minutes."]}}